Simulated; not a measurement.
{"formula": "MgZnFe4O8", "space_group": "R3m", "property": "band gap and magnetic moments under pressure", "method": {"name": "r²SCAN+U (U = 2.5 eV on Fe), from cells of slightly less and more volume with the shape and atoms relaxed, at 0 K", "program": "dft", "known_error": "In our tests of r²SCAN on nine mostly stiff crystals without moments, the gap's dE/d ln V was on average 1.0 eV from the measured one and its dE/dP 7 meV per GPa, though a soft crystal's error per GPa can be many times that, and those tests say nothing of a magnet's slopes."}, "notes": ["The remaining notes are on the crystal's structure and ground state.", "In our tests on oxides, the gap in r²SCAN with a U missed measured ones by 0.5 eV on average, and was about as often too wide as too narrow.", "r²SCAN+U can choose the wrong magnetic order, or give one to a crystal that really has none."], "caution": "Some of these results are doubtful; see the notes after them.", "values": {"gap_slope_with_pressure_meV_per_GPa": -10.4, "gap_slope_with_log_volume_eV": 1.9, "least_direct_gap_slope_with_log_volume_eV": -0.43, "log_moment_slope_with_log_volume": 0.08, "hydrostatic_bulk_modulus_GPa": 183}, "structure": {"cell": {"a": 5.948, "c": 14.57}, "sites": [["Mg", "3a", 0, 0, 0], ["Zn", "3a", 0, 0, 0.3782], ["Fe", "3a", 0, 0, 0.6214], ["Fe", "9b", 0.1688, 0.8312, 0.8318], ["O", "3a", 0, 0, 0.2416], ["O", "3a", 0, 0, 0.7537], ["O", "9b", 0.1543, 0.8457, 0.0884], ["O", "9b", 0.1746, 0.8254, 0.578]], "relaxed_in": "r²SCAN+U (U = 2.5 eV on Fe)", "starting_structure": "a calculated one from the Materials Project"}, "ground_state": {"method": "r²SCAN+U", "program": "dft", "energy_above_hull_meV_per_atom": 7, "band_gap_eV": 1.71, "magnetic_order": "ferrimagnetic"}, "notes_on_the_results": {"notes": ["With 2% less and more volume (steps of 0.02 in ln V), and the shape and atoms relaxed, in the same magnetic order, the pressure changes by +3.82 and −3.51 GPa, which is a bulk modulus of 183 GPa. Each 1% of volume changes a by 0.32% and c by 0.35%.", "The r²SCAN+U gap changes by −40 meV when squeezed and by +37 meV when stretched, so dE/d ln V is 1.90 eV and dE/dP is −10.4 meV per GPa.", "The least direct gap changes by +8 meV when squeezed and by −9 meV when stretched, so its dE/d ln V is −0.43 eV and its dE/dP is 2.3 meV per GPa.", "The integral of the spin density's size, which is 1.33 μB per atom, changes by −0.16% when squeezed and by +0.15% when stretched, so d ln m/d ln V is 0.08. The net moment doesn't change.", "A slope of under 1 eV in the volume is within the method's error, so even its sign is unsure."]}, "run_times": {"this_property": ["r²SCAN+U relaxation in a fixed cell, 5 runs (14 atoms, 7×7×7 k-mesh, spin-polarised): from 19 s (1 step) to 48 s (4 steps) on 16 vCPUs (AMD EPYC), summing to 2.9 min.", "r²SCAN+U single point with band energies, 3 runs (14 atoms, 7×7×7 k-mesh, bands at 36 k-points, spin-polarised): 17 to 21 s each on 16 vCPUs (AMD EPYC), summing to 58 s.", "Together these used 62 vCPU-minutes."]}}